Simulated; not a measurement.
{"material": "amorphous SiO₂/largely crystalline HfO₂ with an oxide layer of 75% Sn and 25% Ge", "family": "dipole layers between amorphous silica and largely crystalline hafnia", "design": {"dopant": "Sn", "codopant": "Ge", "share": 25}, "added_cations_1e14_per_cm2": {"Ge": 1.81, "Sn": 5.44}, "method": "Learned potentials made this structure. NEP89 quenched the two films, and PET-MAD relaxed them, and then, with every mass set to 25 u, melted the middle of the stack at 5000 K, held it at 3200 K for 4.5 ps, cooled it to 1400 K in 9 ps and then to 100 K, and relaxed it. r²SCAN at 500 eV (PAW, Γ point, dipole correction) then relaxed it for up to 12 steps, towards 0.12 eV/Å. Atoms tagged 0 stayed where the potentials put them, and those tagged 2 moved as one body. The undoped stacks' and crystalline oxides' values were calculated beforehand in the DFT code, with the same PAW files. A threshold shift is the vacuum step of a blank, which is the same stack with a layer of HfO₂, less this stack's.", "check_against_measurements": "This method missed its check: for six elements, differences between mean shifts were 0.32 V off, where 0.25 was allowed and predicting no change gives 0.44. That supports a large change's direction, and not its size. The other quantities are unchecked. No measured shift was compared for Ge. No measured shift was compared for Sn.", "limits": "There is no silicon channel, gate metal or fixed charge, and the layer was put at the interface by hand. The potentials have no explicit long-range electrostatics. PET-MAD's energies favour large dipoles more than r²SCAN's do, so it probably exaggerates differences between layers. The slab's free faces can set its gap. The melt's height is fixed by an assumed volume for each oxide, which the added thickness mostly repeats.", "note": "This is one small glass. Its step scatters from glass to glass by 0.6 to 1.2 V, depending on the layer, so only the mean of many is a prediction. A state's shares are as the DFT code divides it among the atoms, and another division would give other shares.", "zero_of_the_shifts": "The blank only adds HfO₂ to HfO₂, which should shift nothing, yet its vacuum step lies 0.26 ± 0.05 V from that of the stack with no layer, for an unknown cause. So the zero of these shifts is unsure by about that much, and those from the blank were mostly more negative than the measured ones.", "threshold_shift_of_all_cells_V": {"mean": 0.03, "standard_error": 0.074, "cells": 123, "mean_from_the_stack_with_no_layer": 0.295}, "r2SCAN": {"vacuum_step_hafnia_less_silica_eV": -1.375, "slab_gap_eV": 3.183, "highest_filled_state_shares": {"Si": 0.0, "O": 0.96, "Hf": 0.04, "Sn": 0.0, "Ge": 0.0}, "lowest_empty_state_shares": {"Si": 0.02, "O": 0.59, "Hf": 0.08, "Sn": 0.31, "Ge": 0.01}, "threshold_shift_V": -0.241, "largest_force_left_eV_per_angstrom": 0.176, "dopants": {"Ge": {"effective_coordination_number": 3.88, "oxygen_bond_angstrom": 1.759, "share_of_its_oxygens_on_Si": 0.29, "share_of_its_oxygens_on_Hf": 0.57}, "Sn": {"effective_coordination_number": 4.94, "oxygen_bond_angstrom": 2.027, "share_of_its_oxygens_on_Si": 0.22, "share_of_its_oxygens_on_Hf": 0.78}}, "Si_O_Si_bridges": 44, "oxygens_on_one_Si": 8, "O_O_bonds": 0}, "structure_from_the_learned_potentials": {"cell_angstrom": [10.5, 10.5, 29.0], "elements": "Si O Si O O O O O O Si O O O O Si Si O Si O Si O O O O Si O Si Si O O Si O O Si Si Si O O O Si O Si O O O Si Si Si Si O O O O O O O O O O O Si Si O O Si O O Si O O O O Hf O O O O O O O O O O O Hf Hf Hf O Hf O O O O O Hf Hf O O Hf O Hf O O O Hf O O O O Hf Hf O O Hf O O O O Hf Hf O O Hf Hf O O Hf O O Hf O O O Hf Hf O O O Hf O Hf O Hf O O Sn O Sn O Sn O O Ge O O O Sn O Ge O Sn O O O O Sn O O", "tags": "111010101100101011100001100001100000100110101101111001101110001000011100111121222112111212221112212122221211222122212111211211122111122112212222111111111111111111111111", "positions_angstrom": [[5.91, 9.524, 13.41], [10.293, 1.116, 10.274], [4.113, 9.122, 10.989], [9.895, 1.526, 6.147], [3.606, 4.839, 12.443], [2.95, 8.216, 5.425], [4.655, 8.973, 12.509], [3.954, 6.67, 8.85], [7.487, 2.436, 14.078], [10.406, 0.562, 11.823], [7.539, 0.433, 5.378], [5.524, 9.154, 5.35], [2.721, 8.347, 10.679], [8.316, 4.594, 7.79], [8.244, 9.078, 11.358], [4.426, 3.384, 8.673], [3.903, 0.49, 20.001], [6.971, 5.288, 8.594], [2.086, 2.275, 10.334], [0.412, 2.685, 6.69], [1.203, 8.597, 7.336], [1.874, 0.763, 8.314], [1.94, 2.366, 6.274], [7.21, 5.406, 10.202], [7.47, 6.063, 11.682], [10.326, 4.081, 6.125], [7.068, 9.426, 5.82], [8.041, 10.284, 8.42], [0.317, 2.795, 8.319], [6.4, 6.809, 8.148], [2.76, 1.263, 11.423], [9.375, 7.399, 7.37], [2.1, 6.208, 6.919], [9.219, 7.242, 5.753], [4.06, 9.236, 6.079], [2.875, 1.327, 7.124], [9.699, 1.423, 12.973], [3.12, 4.274, 8.344], [8.546, 5.795, 5.428], [7.108, 3.862, 13.449], [7.199, 9.636, 12.438], [1.636, 7.568, 6.146], [8.282, 7.449, 11.341], [5.764, 4.244, 8.319], [5.848, 3.541, 12.505], [4.383, 3.489, 11.896], [8.265, 1.59, 6.255], [5.091, 7.76, 8.572], [1.386, 7.446, 10.494], [4.53, 3.267, 10.301], [7.824, 9.831, 9.951], [0.289, 7.352, 5.22], [3.415, 0.221, 6.08], [0.911, 7.141, 12.01], [5.274, 8.558, 9.985], [9.588, 9.929, 8.084], [6.245, 6.497, 12.671], [3.536, 2.218, 12.474], [9.726, 9.59, 11.812], [7.849, 1.303, 7.834], [10.303, 8.498, 8.134], [2.657, 5.803, 8.394], [1.629, 6.087, 9.624], [7.112, 9.356, 7.452], [8.732, 4.411, 6.246], [4.313, 8.902, 7.631], [8.168, 8.371, 5.219], [0.965, 1.713, 9.31], [3.788, 0.204, 10.757], [0.174, 8.168, 9.673], [4.19, 2.051, 7.77], [7.878, 3.098, 5.754], [2.8, 7.305, 16.389], [9.24, 8.711, 17.539], [0.899, 5.82, 20.008], [5.854, 0.011, 17.592], [0.712, 4.159, 23.78], [3.686, 3.182, 18.639], [4.214, 4.159, 23.78], [0.713, 9.408, 23.781], [9.465, 1.75, 21.771], [8.822, 3.456, 18.52], [0.959, 6.333, 16.488], [7.713, 9.407, 23.78], [7.798, 10.107, 18.136], [4.309, 4.344, 17.203], [5.96, 6.696, 19.6], [4.215, 9.408, 23.781], [2.64, 6.913, 19.66], [5.964, 9.725, 21.961], [5.962, 1.752, 21.771], [9.465, 9.724, 21.96], [9.317, 5.992, 18.021], [9.378, 3.505, 15.798], [2.465, 1.902, 19.56], [2.463, 8.257, 23.352], [4.21, 6.967, 23.718], [6.087, 5.336, 17.97], [9.464, 3.008, 23.353], [1.052, 4.37, 13.81], [4.214, 5.592, 22.25], [7.716, 4.158, 23.781], [7.716, 6.966, 23.721], [4.215, 1.718, 23.728], [0.604, 9.71, 18.314], [2.463, 4.477, 21.962], [2.365, 8.421, 18.389], [4.623, 8.183, 19.313], [9.464, 4.472, 21.958], [5.964, 3.007, 23.354], [9.464, 8.257, 23.352], [7.897, 0.539, 19.927], [0.714, 6.966, 23.725], [4.215, 0.346, 22.255], [2.458, 7.003, 21.767], [4.24, 5.768, 20.195], [0.714, 1.717, 23.727], [3.691, 9.149, 16.34], [7.675, 4.454, 16.916], [2.306, 0.008, 15.573], [2.466, 1.755, 21.773], [0.223, 8.37, 19.746], [9.515, 1.817, 19.672], [2.464, 3.009, 23.356], [0.709, 0.549, 20.075], [1.02, 9.128, 16.387], [0.942, 3.446, 15.58], [5.965, 4.475, 21.963], [5.965, 7.001, 21.769], [4.052, 9.835, 18.34], [10.031, 7.746, 14.295], [9.626, 0.662, 18.028], [7.824, 0.648, 16.093], [7.715, 0.342, 22.254], [0.713, 5.594, 22.251], [3.8, 1.351, 15.909], [0.684, 1.456, 15.348], [7.714, 1.716, 23.723], [0.715, 0.345, 22.254], [0.683, 3.053, 19.891], [7.716, 5.592, 22.252], [9.467, 7.0, 21.769], [5.964, 8.258, 23.351], [2.465, 9.729, 21.964], [7.941, 6.396, 15.96], [5.796, 1.231, 15.83], [3.067, 4.184, 15.425], [9.104, 7.306, 19.668], [2.255, 0.526, 17.943], [9.765, 7.303, 16.214], [1.338, 3.681, 17.454], [3.176, 5.961, 17.898], [1.114, 7.894, 13.574], [6.662, 4.66, 14.828], [7.368, 8.3, 19.21], [5.554, 0.452, 14.036], [9.103, 1.604, 14.854], [6.278, 8.58, 14.681], [2.643, 5.048, 13.878], [8.131, 4.809, 12.571], [6.251, 6.641, 14.703], [7.757, 5.874, 20.184], [2.438, 6.795, 14.268], [1.988, 9.346, 13.963], [4.588, 6.347, 15.795], [0.116, 4.56, 18.668], [1.509, 0.492, 12.094], [6.086, 3.068, 16.759]]}, "structure_after_r2SCAN": {"cell_angstrom": [10.5, 10.5, 29.0], "elements": "Si O Si O O O O O O Si O O O O Si Si O Si O Si O O O O Si O Si Si O O Si O O Si Si Si O O O Si O Si O O O Si Si Si Si O O O O O O O O O O O Si Si O O Si O O Si O O O O Hf O O O O O O O O O O O Hf Hf Hf O Hf O O O O O Hf Hf O O Hf O Hf O O O Hf O O O O Hf Hf O O Hf O O O O Hf Hf O O Hf Hf O O Hf O O Hf O O O Hf Hf O O O Hf O Hf O Hf O O Sn O Sn O Sn O O Ge O O O Sn O Ge O Sn O O O O Sn O O", "tags": "111010101100101011100001100001100000100110101101111001101110001000011100111121222112111212221112212122221211222122212111211211122111122112212222111111111111111111111111", "positions_angstrom": [[5.879, 9.381, 13.323], [10.308, 1.048, 10.239], [4.059, 9.081, 10.964], [9.895, 1.526, 6.147], [3.701, 4.811, 12.352], [2.95, 8.216, 5.425], [4.594, 8.833, 12.473], [3.954, 6.67, 8.85], [7.472, 2.323, 13.984], [10.403, 0.51, 11.787], [7.539, 0.433, 5.378], [5.524, 9.154, 5.35], [2.66, 8.321, 10.659], [8.316, 4.594, 7.79], [8.271, 9.0, 11.319], [4.426, 3.384, 8.673], [3.698, 0.05, 19.741], [6.977, 5.275, 8.586], [2.068, 2.268, 10.342], [0.412, 2.685, 6.69], [1.203, 8.597, 7.336], [1.874, 0.763, 8.314], [1.94, 2.366, 6.274], [7.242, 5.341, 10.184], [7.516, 5.998, 11.649], [10.326, 4.081, 6.125], [7.068, 9.426, 5.82], [8.041, 10.284, 8.42], [0.317, 2.795, 8.319], [6.404, 6.803, 8.16], [2.746, 1.255, 11.426], [9.375, 7.399, 7.37], [2.1, 6.208, 6.919], [9.219, 7.242, 5.753], [4.06, 9.236, 6.079], [2.875, 1.327, 7.124], [9.621, 1.37, 12.878], [3.12, 4.274, 8.344], [8.546, 5.795, 5.428], [7.114, 3.744, 13.355], [7.195, 9.483, 12.4], [1.636, 7.568, 6.146], [8.331, 7.374, 11.283], [5.764, 4.244, 8.319], [5.918, 3.446, 12.344], [4.425, 3.424, 11.836], [8.265, 1.59, 6.255], [5.091, 7.756, 8.566], [1.346, 7.404, 10.443], [4.53, 3.165, 10.26], [7.834, 9.801, 9.946], [0.289, 7.352, 5.22], [3.415, 0.221, 6.08], [0.828, 6.985, 11.9], [5.246, 8.561, 9.972], [9.588, 9.929, 8.084], [6.261, 6.442, 12.584], [3.549, 2.205, 12.463], [9.748, 9.517, 11.802], [7.849, 1.303, 7.834], [10.303, 8.498, 8.134], [2.657, 5.803, 8.394], [1.594, 6.059, 9.577], [7.112, 9.356, 7.452], [8.732, 4.411, 6.246], [4.313, 8.902, 7.631], [8.168, 8.371, 5.219], [0.963, 1.704, 9.303], [3.76, 0.171, 10.778], [0.146, 8.162, 9.662], [4.19, 2.051, 7.77], [7.878, 3.098, 5.754], [2.661, 7.016, 16.156], [9.126, 8.251, 17.369], [0.706, 5.258, 19.755], [5.734, -0.335, 17.337], [0.516, 3.66, 23.504], [3.581, 2.721, 18.48], [4.018, 3.661, 23.504], [0.518, 8.91, 23.505], [9.27, 1.251, 21.495], [8.65, 2.969, 18.32], [0.694, 5.616, 16.023], [7.518, 8.909, 23.504], [7.654, 9.662, 17.871], [4.087, 3.943, 17.062], [5.775, 6.289, 19.359], [4.019, 8.909, 23.504], [2.347, 6.456, 19.405], [5.769, 9.226, 21.685], [5.766, 1.253, 21.495], [9.269, 9.226, 21.684], [9.193, 5.509, 17.781], [9.217, 3.391, 15.676], [2.271, 1.46, 19.296], [2.267, 7.759, 23.075], [4.015, 6.469, 23.442], [5.831, 5.0, 17.717], [9.269, 2.51, 23.077], [1.066, 4.105, 13.492], [4.019, 5.094, 21.974], [7.52, 3.66, 23.505], [7.52, 6.468, 23.445], [4.02, 1.219, 23.451], [0.458, 9.191, 18.123], [2.268, 3.978, 21.686], [2.288, 8.094, 18.264], [4.631, 7.82, 18.918], [9.269, 3.974, 21.682], [5.768, 2.509, 23.078], [9.269, 7.758, 23.076], [7.711, 0.069, 19.654], [0.518, 6.468, 23.448], [4.02, -0.153, 21.979], [2.262, 6.505, 21.491], [4.014, 5.389, 19.918], [0.519, 1.219, 23.45], [3.478, 8.884, 16.115], [7.492, 4.208, 16.702], [2.122, -0.136, 15.477], [2.27, 1.257, 21.496], [0.167, 7.726, 19.46], [9.328, 1.323, 19.413], [2.268, 2.511, 23.079], [0.531, 0.019, 19.824], [0.898, 8.415, 16.213], [0.764, 3.525, 15.385], [5.77, 3.977, 21.686], [5.769, 6.502, 21.493], [3.948, 9.442, 18.088], [9.812, 7.475, 14.094], [9.494, 0.172, 17.783], [7.728, 0.404, 15.913], [7.52, -0.156, 21.977], [0.518, 5.096, 21.975], [3.66, 1.08, 15.7], [0.55, 1.357, 15.255], [7.518, 1.218, 23.447], [0.52, -0.154, 21.978], [0.503, 2.535, 19.665], [7.52, 5.093, 21.975], [9.272, 6.502, 21.493], [5.768, 7.759, 23.074], [2.269, 9.23, 21.687], [7.769, 6.2, 15.865], [5.687, 0.964, 15.68], [2.965, 4.035, 15.235], [8.939, 6.798, 19.407], [2.015, 0.119, 17.644], [9.677, 6.911, 15.982], [1.317, 3.214, 17.273], [2.9, 5.594, 17.631], [0.909, 7.744, 13.45], [6.526, 4.497, 14.708], [7.271, 7.861, 19.007], [5.523, 0.354, 13.846], [9.038, 1.426, 14.766], [6.211, 8.47, 14.628], [2.585, 4.89, 13.671], [8.155, 4.752, 12.57], [6.147, 6.516, 14.585], [7.57, 5.386, 19.897], [2.259, 6.625, 14.1], [1.683, 9.231, 13.858], [4.453, 6.257, 15.57], [-0.063, 4.005, 18.408], [1.498, 0.507, 12.116], [5.895, 2.778, 16.542]]}, "run_times": ["melt and quench of 2 cells with the learned potential PET-MAD, 64 runs (168 atoms): 3,478 to 8,667 s each on 4 vCPUs (AMD EPYC).", "r²SCAN relaxation, 128 runs (168 atoms): 98 to 833 s each on 16 vCPUs (AMD EPYC, Intel Xeon).", "HSE06 single point, 4 runs (168 atoms): 520 to 907 s each on 16 vCPUs (AMD EPYC, Intel Xeon)."]}